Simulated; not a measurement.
{"material": "amorphous SiO₂/largely crystalline HfO₂ with an oxide layer of 75% Ac and 25% Y", "family": "dipole layers between amorphous silica and largely crystalline hafnia", "design": {"dopant": "Y", "codopant": "Ac", "share": 75}, "added_cations_1e14_per_cm2": {"Ac": 5.44, "Y": 1.81}, "method": "Learned potentials made this structure. NEP89 quenched the two films, and PET-MAD relaxed them, and then, with every mass set to 25 u, melted the middle of the stack at 5000 K, held it at 3200 K for 4.5 ps, cooled it to 1400 K in 9 ps and then to 100 K, and relaxed it. r²SCAN at 500 eV (PAW, Γ point, dipole correction) then relaxed it for up to 12 steps, towards 0.12 eV/Å. Atoms tagged 0 stayed where the potentials put them, and those tagged 2 moved as one body. The undoped stacks' and crystalline oxides' values were calculated beforehand in the DFT code, with the same PAW files. A threshold shift is the vacuum step of a blank, which is the same stack with a layer of HfO₂, less this stack's.", "check_against_measurements": "This method missed its check: for six elements, differences between mean shifts were 0.32 V off, where 0.25 was allowed and predicting no change gives 0.44. That supports a large change's direction, and not its size. The other quantities are unchecked. No measured shift was compared for Ac. Measured with Y alone, in other stacks: −0.14 V for 0.1 nm of its oxide, and −0.22 V for 0.7 nm (Zheng et al., IEEE Transactions on Electron Devices, 2022).", "limits": "There is no silicon channel, gate metal or fixed charge, and the layer was put at the interface by hand. The potentials have no explicit long-range electrostatics. PET-MAD's energies favour large dipoles more than r²SCAN's do, so it probably exaggerates differences between layers. The slab's free faces can set its gap. The melt's height is fixed by an assumed volume for each oxide, which the added thickness mostly repeats.", "note": "This is one small glass. Its step scatters from glass to glass by 0.6 to 1.2 V, depending on the layer, so only the mean of many is a prediction. A state's shares are as the DFT code divides it among the atoms, and another division would give other shares.", "zero_of_the_shifts": "The blank only adds HfO₂ to HfO₂, which should shift nothing, yet its vacuum step lies 0.26 ± 0.05 V from that of the stack with no layer, for an unknown cause. So the zero of these shifts is unsure by about that much, and those from the blank were mostly more negative than the measured ones.", "threshold_shift_of_all_cells_V": {"mean": -0.555, "standard_error": 0.07, "cells": 128, "mean_from_the_stack_with_no_layer": -0.291}, "r2SCAN": {"vacuum_step_hafnia_less_silica_eV": -0.784, "slab_gap_eV": 4.292, "highest_filled_state_shares": {"O": 0.96, "Si": 0.0, "Hf": 0.04, "Ac": 0.0, "Y": 0.0}, "lowest_empty_state_shares": {"O": 0.61, "Si": 0.06, "Hf": 0.19, "Ac": 0.12, "Y": 0.01}, "threshold_shift_V": -0.918, "largest_force_left_eV_per_angstrom": 0.084, "dopants": {"Ac": {"effective_coordination_number": 6.45, "oxygen_bond_angstrom": 2.584, "share_of_its_oxygens_on_Si": 0.55, "share_of_its_oxygens_on_Hf": 0.66}, "Y": {"effective_coordination_number": 5.76, "oxygen_bond_angstrom": 2.293, "share_of_its_oxygens_on_Si": 0.5, "share_of_its_oxygens_on_Hf": 0.5}}, "Si_O_Si_bridges": 39, "oxygens_on_one_Si": 18, "O_O_bonds": 0}, "structure_from_the_learned_potentials": {"cell_angstrom": [10.5, 10.5, 30.0], "elements": "O O O O O Si Si Si Si O Si Si O O O O O O O O Si Si O O Si Si O O O O Si O O Si Si O O Si O O Si Si Si Si O Si O O O O O O Si Si O O O Si O O O O O Si O O O O O Si O O Hf O Hf Hf Hf Hf O O O O O O O O O O O Hf O O O O O O O O O O O O O O Hf Hf Hf O O O O O Hf Hf Hf O O O O O Hf Hf Hf Hf Hf Hf O Hf O Hf Hf O O O O O Hf Hf O O Hf O O O Ac O O Ac O Y O O O Y O Ac O Ac O O O Ac Ac O", "tags": "01101001111001001110010101100011110000111111101110000111000000000011100122111121112121122122212112121221121221212121121212212222112211112122211211111111111111111111", "positions_angstrom": [[1.5, 6.109, 8.757], [0.143, 2.47, 11.305], [9.616, 0.608, 9.842], [9.453, 1.032, 5.43], [8.79, 9.075, 11.931], [4.208, 8.184, 6.435], [9.647, 2.476, 6.225], [2.122, 1.187, 17.027], [10.227, 9.474, 12.709], [3.995, 9.652, 11.111], [7.258, 4.234, 9.723], [3.072, 6.487, 8.624], [7.533, 4.379, 8.126], [8.4, 6.54, 12.512], [8.498, 3.562, 5.812], [2.8, 2.696, 7.749], [0.419, 8.09, 13.063], [5.844, 4.567, 18.429], [4.905, 6.593, 12.296], [9.347, 2.106, 7.788], [7.524, 4.675, 6.54], [8.42, 7.535, 11.288], [7.769, 8.031, 7.869], [0.708, 10.382, 11.739], [6.704, 9.218, 7.899], [0.277, 7.253, 9.112], [6.793, 7.735, 10.96], [3.265, 4.152, 5.665], [8.193, 6.123, 6.155], [9.105, 8.671, 5.629], [0.502, 1.05, 10.605], [1.714, 4.726, 18.528], [8.644, 4.162, 10.61], [6.559, 2.071, 11.628], [9.963, 10.041, 5.941], [0.976, 9.902, 5.422], [5.645, 8.907, 6.714], [2.952, 1.328, 8.614], [6.034, 0.594, 11.221], [7.638, 0.988, 14.606], [5.519, 6.671, 10.803], [2.116, 6.63, 15.295], [9.254, 3.166, 11.765], [5.738, 3.456, 14.406], [9.432, 7.058, 10.102], [2.338, 2.895, 6.192], [8.143, 1.968, 11.948], [4.01, 6.784, 10.015], [6.27, 5.438, 10.128], [3.351, 7.867, 7.788], [0.69, 3.065, 6.06], [9.98, 10.101, 7.564], [4.397, 5.188, 6.303], [5.031, 10.328, 10.124], [5.86, 9.239, 9.268], [1.533, 10.212, 17.209], [5.934, 4.643, 6.1], [2.359, 10.478, 6.037], [3.961, 5.355, 7.871], [3.424, 9.337, 5.615], [2.252, 0.192, 7.669], [2.692, 1.472, 5.442], [4.458, 0.77, 8.877], [8.807, 7.499, 6.762], [10.143, 7.243, 7.625], [4.354, 6.725, 5.688], [1.157, 8.335, 9.867], [4.232, 4.036, 14.68], [6.396, 2.949, 10.267], [9.003, 0.622, 8.345], [7.481, 0.161, 7.915], [10.068, 10.376, 14.047], [3.98, 5.002, 24.149], [5.13, 3.251, 24.574], [0.412, 6.221, 17.911], [3.047, 1.622, 20.459], [7.7, 4.287, 17.55], [7.471, 7.976, 17.146], [10.38, 3.261, 24.578], [10.46, 8.808, 19.926], [9.256, 0.664, 16.771], [1.416, 3.13, 20.866], [2.688, 3.259, 24.525], [9.385, 4.765, 18.519], [5.45, 5.002, 22.76], [6.563, 10.016, 20.903], [1.801, 7.552, 18.359], [5.449, 8.504, 22.758], [10.376, 10.26, 24.573], [7.306, 1.127, 16.529], [7.934, 10.258, 24.523], [7.976, 8.508, 22.566], [5.451, 1.506, 22.755], [6.097, 2.83, 15.891], [2.685, 10.256, 24.52], [8.804, 0.703, 20.054], [6.472, 9.851, 16.691], [2.729, 1.511, 22.565], [7.462, 2.261, 18.359], [2.727, 8.51, 22.561], [7.666, 8.535, 19.148], [5.127, 10.254, 24.57], [5.124, 6.752, 24.573], [1.35, 6.68, 20.937], [5.632, 8.258, 19.949], [1.315, 10.261, 23.047], [8.75, 9.299, 20.589], [7.978, 5.007, 22.568], [10.376, 6.757, 24.574], [4.86, 1.243, 19.698], [7.933, 6.761, 24.524], [5.625, 7.64, 18.057], [6.568, 3.255, 23.048], [6.776, 1.48, 20.166], [1.318, 3.261, 23.05], [3.485, 6.191, 16.122], [9.561, 7.645, 17.379], [7.98, 1.51, 22.567], [1.825, 10.474, 20.846], [7.937, 3.258, 24.525], [4.708, 6.11, 14.243], [3.978, 8.504, 24.146], [9.228, 8.507, 24.151], [5.511, 4.943, 20.353], [6.564, 6.754, 23.049], [9.231, 5.007, 24.152], [2.684, 6.759, 24.516], [3.983, 1.504, 24.149], [6.465, 6.683, 20.902], [2.373, 4.992, 20.423], [6.566, 10.256, 23.048], [0.199, 8.51, 22.761], [6.64, 3.294, 20.927], [0.809, 5.839, 15.922], [3.641, 1.213, 16.525], [3.91, 3.621, 20.316], [9.232, 1.51, 24.152], [1.939, 8.498, 20.195], [0.201, 1.513, 22.762], [2.729, 5.004, 22.563], [1.313, 6.758, 23.045], [8.293, 8.331, 15.231], [3.981, 6.24, 20.122], [0.199, 5.008, 22.759], [8.9, 5.76, 14.549], [1.85, 8.205, 15.498], [6.479, 4.907, 14.17], [2.467, 8.056, 11.785], [2.64, 6.332, 13.782], [9.794, 1.985, 14.841], [2.194, 1.844, 18.577], [1.092, 2.19, 16.26], [5.823, 2.575, 13.01], [10.394, 9.254, 16.053], [3.831, 9.041, 19.548], [6.838, 9.425, 13.733], [9.532, 3.702, 13.265], [10.262, 2.308, 18.929], [7.452, 6.018, 16.611], [5.279, 7.902, 14.84], [8.726, 3.432, 16.078], [3.804, 8.858, 16.993], [3.835, 3.761, 17.175], [1.939, 1.314, 9.903]]}, "structure_after_r2SCAN": {"cell_angstrom": [10.5, 10.5, 30.0], "elements": "O O O O O Si Si Si Si O Si Si O O O O O O O O Si Si O O Si Si O O O O Si O O Si Si O O Si O O Si Si Si Si O Si O O O O O O Si Si O O O Si O O O O O Si O O O O O Si O O Hf O Hf Hf Hf Hf O O O O O O O O O O O Hf O O O O O O O O O O O O O O Hf Hf Hf O O O O O Hf Hf Hf O O O O O Hf Hf Hf Hf Hf Hf O Hf O Hf Hf O O O O O Hf Hf O O Hf O O O Ac O O Ac O Y O O O Y O Ac O Ac O O O Ac Ac O", "tags": "01101001111001001110010101100011110000111111101110000111000000000011100122111121112121122122212112121221121221212121121212212222112211112122211211111111111111111111", "positions_angstrom": [[1.5, 6.109, 8.757], [0.144, 2.485, 11.222], [9.598, 0.606, 9.836], [9.453, 1.032, 5.43], [8.709, 9.05, 11.729], [4.208, 8.184, 6.435], [9.647, 2.476, 6.225], [1.84, 1.03, 16.761], [10.11, 9.398, 12.57], [4.052, 9.691, 11.173], [7.234, 4.202, 9.708], [3.072, 6.487, 8.624], [7.533, 4.379, 8.126], [8.214, 6.54, 12.417], [8.498, 3.562, 5.812], [2.8, 2.696, 7.749], [0.274, 7.991, 12.869], [5.543, 4.394, 18.185], [4.929, 6.72, 12.276], [9.347, 2.106, 7.788], [7.524, 4.675, 6.54], [8.375, 7.486, 11.17], [7.769, 8.031, 7.869], [0.661, 10.368, 11.715], [6.704, 9.218, 7.899], [0.281, 7.241, 9.103], [6.774, 7.674, 10.74], [3.265, 4.152, 5.665], [8.193, 6.123, 6.155], [9.105, 8.671, 5.629], [0.496, 1.037, 10.585], [1.408, 4.547, 18.264], [8.637, 4.183, 10.555], [6.594, 2.005, 11.553], [9.963, 10.041, 5.941], [0.976, 9.902, 5.422], [5.645, 8.907, 6.714], [2.952, 1.328, 8.614], [6.173, 0.513, 11.103], [7.384, 0.821, 14.369], [5.49, 6.633, 10.765], [1.931, 6.515, 15.085], [9.274, 3.203, 11.695], [5.545, 3.356, 14.21], [9.448, 6.967, 10.064], [2.338, 2.895, 6.192], [8.165, 2.012, 11.959], [3.98, 6.762, 10.008], [6.162, 5.311, 10.164], [3.351, 7.867, 7.788], [0.69, 3.065, 6.06], [9.98, 10.101, 7.564], [4.397, 5.188, 6.303], [5.041, 10.316, 10.106], [5.796, 9.214, 9.214], [1.236, 10.077, 17.033], [5.934, 4.643, 6.1], [2.359, 10.478, 6.037], [3.961, 5.355, 7.871], [3.424, 9.337, 5.615], [2.252, 0.192, 7.669], [2.692, 1.472, 5.442], [4.458, 0.77, 8.877], [8.807, 7.499, 6.762], [10.143, 7.243, 7.625], [4.354, 6.725, 5.688], [1.13, 8.371, 9.808], [4.032, 3.916, 14.446], [6.465, 2.842, 10.163], [9.003, 0.622, 8.345], [7.481, 0.161, 7.915], [9.887, 10.242, 13.924], [3.693, 4.797, 23.87], [4.843, 3.046, 24.295], [0.116, 6.06, 17.681], [2.74, 1.44, 20.168], [7.367, 4.128, 17.27], [7.115, 7.818, 16.86], [10.093, 3.055, 24.299], [10.141, 8.583, 19.623], [8.993, 0.517, 16.563], [1.142, 2.941, 20.605], [2.401, 3.053, 24.246], [9.056, 4.632, 18.222], [5.163, 4.797, 22.481], [6.266, 9.814, 20.633], [1.492, 7.411, 18.075], [5.162, 8.299, 22.479], [10.089, 10.054, 24.294], [7.056, 0.974, 16.288], [7.647, 10.053, 24.244], [7.689, 8.302, 22.287], [5.164, 1.3, 22.476], [5.879, 2.728, 15.698], [2.398, 10.05, 24.242], [8.488, 0.499, 19.738], [6.184, 9.745, 16.537], [2.442, 1.305, 22.287], [7.164, 2.108, 18.109], [2.44, 8.304, 22.282], [7.372, 8.318, 18.866], [4.84, 10.049, 24.292], [4.838, 6.547, 24.294], [1.051, 6.484, 20.661], [5.325, 8.048, 19.702], [1.028, 10.055, 22.769], [8.445, 9.106, 20.286], [7.691, 4.801, 22.289], [10.089, 6.552, 24.295], [4.569, 1.066, 19.43], [7.646, 6.556, 24.245], [5.307, 7.462, 17.825], [6.281, 3.049, 22.769], [6.486, 1.287, 19.886], [1.031, 3.056, 22.771], [3.272, 6.052, 15.936], [9.238, 7.397, 17.062], [7.693, 1.305, 22.288], [1.51, 10.282, 20.564], [7.65, 3.053, 24.246], [4.569, 6.004, 14.152], [3.69, 8.298, 23.867], [8.941, 8.302, 23.872], [5.214, 4.744, 20.094], [6.277, 6.549, 22.77], [8.944, 4.802, 23.873], [2.396, 6.554, 24.238], [3.696, 1.299, 23.87], [6.183, 6.478, 20.644], [2.078, 4.796, 20.151], [6.279, 10.05, 22.769], [-0.088, 8.304, 22.482], [6.334, 3.09, 20.669], [0.624, 5.714, 15.69], [3.337, 1.018, 16.204], [3.616, 3.432, 20.036], [8.944, 1.304, 23.874], [1.63, 8.316, 19.911], [-0.086, 1.308, 22.483], [2.442, 4.799, 22.285], [1.026, 6.553, 22.766], [8.042, 8.23, 15.013], [3.69, 6.054, 19.897], [-0.088, 4.803, 22.48], [8.767, 5.711, 14.449], [1.651, 8.093, 15.247], [6.298, 4.785, 13.95], [2.427, 8.076, 11.779], [2.529, 6.232, 13.582], [9.534, 1.862, 14.589], [1.951, 1.721, 18.289], [0.805, 2.039, 16.015], [5.69, 2.468, 12.826], [10.129, 9.103, 15.894], [3.533, 8.858, 19.324], [6.596, 9.233, 13.454], [9.576, 3.738, 13.174], [9.941, 2.157, 18.52], [7.086, 5.854, 16.343], [5.136, 7.775, 14.825], [8.485, 3.246, 15.873], [3.564, 8.797, 16.76], [3.53, 3.606, 16.935], [1.942, 1.3, 9.896]]}, "run_times": ["melt and quench of 2 cells with the learned potential PET-MAD, 64 runs (164 atoms): 2,298 to 8,428 s each on 4 vCPUs (AMD EPYC, Intel Xeon).", "r²SCAN relaxation, 128 runs (164 atoms): 363 to 3,059 s each on 16 vCPUs (AMD EPYC, Intel Xeon).", "HSE06 single point, 4 runs (164 atoms): 1,008 to 1,417 s each on 16 vCPUs (AMD EPYC, Intel Xeon)."]}